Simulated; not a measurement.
{"material": "amorphous Ge₃₈In₁₂Te₅₀", "nominal_atomic_percent": {"Ge": 38.0, "In": 12.0, "Te": 50.0}, "how_its_cells_were_made": "A learned potential (a NEP) cooled 6 melts of about 100 atoms (starting temperature 1200 K) at 0.7 to 2.1 K/ps, under 0.3 GPa, and another, PET-MAD, annealed them. VASP, in r²SCAN+rVV10 without spin, then relaxed each glass's atoms and volume at 0 K. The melts were cooled under a load, which was chosen to bring six trial glasses near their measured densities. So fast a quench leaves more disorder than a real glass has, and the composition may really crystallise or unmix.", "cell": "Number 5 of 6. One cell's values scatter about the glass's.", "atoms_in_the_cell": {"Ge": 38, "In": 12, "Te": 50}, "structure": {"method": "A learned potential's quench, last relaxed in r²SCAN+rVV10 by our DFT code.", "cubic_cell_side_angstrom": 14.595, "positions_angstrom": {"Ge": [[2.6, 8.67, 2.08], [11.68, 11.13, 13.11], [12.79, 5.49, 8.49], [9.89, 6.84, 3.87], [1.95, 10.05, 7.21], [4.46, 2.71, 6.21], [9.72, 9.94, 11.83], [8.17, 2.16, 8.63], [9.04, 4.15, 1.18], [6.81, 13.23, 12.71], [0.55, 10.81, 11.25], [10.09, 8.08, 7.27], [5.32, 3.47, 2.3], [2.88, 0.47, 13.2], [7.52, 13.4, 10.23], [0.66, 11.18, 5.24], [3.99, 8.02, 9.07], [12.81, 2.6, 5.17], [2.76, 6.95, 0.26], [4.57, 5.19, 0.42], [12.55, 1.51, 8.64], [5.63, 13.77, 6.43], [5.81, 10.61, 3.53], [12.5, 0.99, 1.12], [1.71, 14.44, 8.92], [8.18, 0.35, 1.59], [0.78, 9.0, 3.83], [7.37, 11.11, 8.96], [11.65, 8.92, 4.31], [9.82, 1.3, 12.48], [2.33, 12.38, 10.22], [8.23, 3.2, 5.1], [9.29, 5.66, 7.73], [8.77, 3.57, 12.94], [7.85, 10.42, 4.88], [12.22, 7.71, 10.85], [9.82, 10.33, 3.41], [0.1, 0.67, 5.59]], "In": [[12.63, 12.49, 0.99], [5.42, 1.49, 12.12], [1.35, 6.78, 10.57], [12.01, 13.13, 5.04], [3.66, 12.79, 1.91], [1.21, 2.77, 14.23], [5.43, 6.35, 11.76], [11.18, 7.85, 0.12], [14.26, 5.24, 2.65], [13.88, 0.04, 11.96], [5.28, 9.52, 14.39], [2.36, 5.93, 6.19]], "Te": [[9.8, 7.27, 12.17], [7.2, 3.56, 10.79], [3.85, 8.34, 6.34], [0.25, 9.05, 9.12], [10.25, 2.02, 2.45], [10.2, 12.85, 2.93], [12.31, 2.14, 13.14], [8.13, 12.49, 6.5], [14.48, 2.43, 2.39], [2.93, 5.16, 8.84], [6.99, 2.38, 0.1], [3.73, 0.85, 1.19], [2.67, 0.43, 6.48], [10.98, 0.89, 6.39], [9.94, 10.25, 9.16], [6.11, 1.26, 4.62], [10.81, 5.01, 5.61], [3.94, 11.21, 8.54], [3.79, 4.17, 12.66], [9.88, 0.13, 10.09], [0.61, 13.84, 14.24], [10.62, 4.15, 9.44], [13.28, 9.52, 2.25], [3.13, 4.07, 4.25], [12.8, 12.25, 10.83], [6.93, 4.49, 7.14], [13.97, 13.79, 7.8], [2.0, 10.84, 0.75], [3.97, 12.64, 12.25], [5.89, 0.53, 8.91], [6.37, 11.99, 1.4], [14.21, 3.38, 7.43], [12.65, 10.59, 6.21], [13.31, 8.92, 13.12], [14.43, 13.55, 3.53], [11.49, 5.66, 1.85], [3.86, 11.93, 4.61], [0.4, 5.92, 0.0], [9.41, 13.78, 13.97], [13.59, 5.34, 11.17], [7.17, 10.53, 12.11], [14.39, 6.74, 5.14], [3.03, 8.16, 12.44], [6.74, 6.5, 14.23], [9.03, 9.35, 1.13], [7.66, 8.17, 6.13], [5.07, 8.18, 2.84], [1.06, 1.75, 10.55], [7.38, 5.1, 3.22], [6.55, 7.58, 9.55]]}}, "density": {"method": "The volume that VASP's r²SCAN+rVV10 gave after the learned potential's quench.", "known_error": "It was about 4% under the measured density in 32 chalcogenide glasses and films.", "g_per_cm3": 5.62}, "thermal_conductivity": {"method": "Calculated by the harmonic theory of Allen and Feldman, in r²SCAN+rVV10 without spin, by our plane-wave PAW DFT code. That relaxed the cell's atoms again at its volume, to 0.003 eV/Å, and found its force constants by perturbation theory, at 300 eV and Γ. They were interpolated to 4×4×4 wavevectors. The long-ranged forces of the Born charges are left out in this cell, where the filled and empty levels at that k-point, which may be a defect's, lie within 0.5 eV, and the levels there are smeared by 0.05 eV. A mode's diffusivity sums its couplings to the others by the heat flux, and we gave that sum's delta function a Gaussian's standard deviation of 0.31 meV, which is four spacings of the lower half of the modes. The modes have Bose–Einstein statistics, and the structure is frozen at every temperature. Anharmonicity, the long free paths of sound waves, any electrons' heat and a film's interfaces are left out.", "known_error": "It usually reads low, and it failed its check on changes. For about 35 chalcogenide glasses and films at room temperature, it gave a median of about 0.75 of the measured value, and 0.6 to 1.15 for eight in ten. Most bulk selenides read about 0.7, as did Ge₂Sb₂Te₅, the best-measured film, while one laboratory's films and two Te-rich glasses mostly read high. It followed the changes among bulk Ge–Ga–Se glasses, but among like tellurides it did worse than assuming none. Other temperatures are unchecked, and many such glasses soften or crystallise below 600 K.", "at_300_k_w_per_m_k": 0.161, "along_x_y_and_z_at_300_k_w_per_m_k": [0.156, 0.158, 0.169], "by_temperature_w_per_m_k": {"100 K": 0.15, "150 K": 0.157, "200 K": 0.159, "250 K": 0.16, "300 K": 0.161, "400 K": 0.162, "500 K": 0.162, "600 K": 0.162}}, "notes_on_the_results": {"remarks": ["1 of the 6 melts showed Bragg peaks at first, and ended amorphous only when cooled again, faster."]}, "run_times": ["r²SCAN+rVV10 relaxation, perturbation theory and Allen–Feldman sums in our DFT code (100 atoms): 1,101 s on 16 vCPUs (AMD EPYC)."]}